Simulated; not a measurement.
{"formula": "YRu4P12", "space_group": "Im-3", "property": "relaxed structure and formation energy", "method": {"name": "r²SCAN", "program": "dft", "known_error": "On compounds other than oxides and halides in our tests, it missed measured formation enthalpies by 0.06 eV per atom and volumes by 1.6% on average. Its competing phases and elements may have used one too. Put on one zero, their energies agreed within 0.13 meV per atom in nine of ten, but about one magnetic run in fifty ended in another state."}, "notes": ["A learned potential took the relaxation's first steps, and DFT finished it. No distortion of lower symmetry was looked for, except any that an order of spins or orbitals brings, so the crystal may be unstable against one.", "The hull is built from a list of measured and predicted phases of these elements, in the same method. Most of those were relaxed by a learned potential and then loosely by DFT, which in a few left the potential's cell as it was.", "In our tests the cohesive energies of 22 transition metals missed by 0.4 eV per atom on average, and a compound carries its elements' errors in proportion.", "The states at the Fermi level are averaged over about 0.1 eV.", "The formation energy is relative to hcp Y (ferromagnetic in r²SCAN, unlike the real metal; the moments lower that metal by about 40 meV per Y atom), hcp Ru and black P (measured enthalpies usually start from red P or else from white P, which lies higher).", "Our list of phases has no other structure of this formula, so none was compared."], "values": {"formation_energy_eV_per_atom": -0.72, "energy_above_hull_meV_per_atom": 50, "cohesive_energy_eV_per_atom": 4.83, "band_gap_eV": 0.0, "states_at_fermi_level_per_eV_per_atom": 0.24, "unenhanced_sommerfeld_coefficient_mJ_per_K2_per_mol_of_atoms": 0.57, "density_g_per_cm3": 5.5, "volume_Å3_per_atom": 15.35, "magnetic_order": "none", "dimensions_of_bonding": 3, "is_polar": false, "nearest_neighbours_Å": {"P–P": 2.3, "Ru–P": 2.35, "Y–P": 3.1}, "neighbours": {"Y": "12 P at 3.10 Å", "Ru": "6 P at 2.35 Å [RuP₆ octahedron, angles 82 to 98°]", "P": "2 P at 2.30 Å, 2 Ru at 2.35 Å and 1 Y at 3.10 Å"}, "shortest_distances_of_other_pairs_Å": {"Y–Ru": 3.49}, "lowest_mixture_of_other_formulas": [{"formula": "RuP3", "space_group": "P-1", "share_of_atoms": 0.706, "formation_energy_eV_per_atom": -0.606, "structure_is_from": "the Materials Project"}, {"formula": "RuP2", "space_group": "Pnnm", "share_of_atoms": 0.176, "formation_energy_eV_per_atom": -0.69, "structure_is_from": "the Materials Project"}, {"formula": "YP", "space_group": "Fm-3m", "share_of_atoms": 0.118, "formation_energy_eV_per_atom": -1.872, "structure_is_from": "the Materials Project"}], "energy_above_that_mixture_meV_per_atom": 50}, "measured": ["Measured: band gap 0 eV (filled skutterudite, a metal, no gap)."], "structure": {"cell": {"a": 8.051}, "sites": [["Y", "2a", 0, 0, 0], ["Ru", "8c", 0.25, 0.25, 0.25], ["P", "24g", 0, 0.1426, 0.357]], "relaxed_in": "r²SCAN", "before_relaxation": {"source": "a calculated one from the Materials Cloud three-dimensional crystals database, as copied in the data set Massive Atomic Diversity", "space_group": "Im-3", "cell": {"a": 8.001}, "sites": [["Y", "2a", 0, 0, 0], ["Ru", "8c", 0.25, 0.25, 0.25], ["P", "24g", 0, 0.144, 0.3566]]}}, "notes_on_the_results": {"notes": ["Through its 12 P, Y shares faces with 8 Ru. Through its 6 P, Ru shares faces with 2 Y, and corners with 6 Ru (Ru–P–Ru 118°).", "The relaxed crystal is itself among the listed phases, one built by analogy with a form of CeRu₄P₁₂.", "No moments survive from a start with parallel spins."]}, "run_times": {"relaxation_and_ground_state": ["r²SCAN single point, 4 runs (17 atoms): from 7 s (5×5×5 k-mesh, light settings) to 14 s (32 k-points, spin-polarised) on 4 vCPUs (AMD EPYC), summing to 45 s.", "r²SCAN relaxation (17 atoms, 6×6×6 k-mesh, 3 steps): 5 s on 16 vCPUs (AMD EPYC).", "r²SCAN single point with band energies (17 atoms, 6×6×6 k-mesh, bands at 57 k-points): 8 s on 16 vCPUs (AMD EPYC).", "Together these used 6.5 vCPU-minutes."]}}